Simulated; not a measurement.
{"formula": "YbPdIn4", "space_group": "Cmcm", "property": "relaxed structure and formation energy", "method": {"name": "r²SCAN", "program": "dft", "known_error": "On alloys and other crystals with few anions or none in our tests, it missed measured formation enthalpies by 0.05 eV per atom and volumes by 1.5% on average."}, "notes": ["A learned potential took the relaxation's first steps, and DFT finished it. No distortion of lower symmetry was looked for, except any that an order of spins or orbitals brings, so the crystal may be unstable against one.", "The values with spin–orbit coupling rest on a further run, with no atom moved. All the others leave it out.", "The hull is built from a list of measured and predicted phases of these elements, in the same method. Most of those were relaxed by a learned potential and then loosely by DFT, which in a few left the potential's cell as it was.", "In our tests the cohesive energies of 22 transition metals missed by 0.4 eV per atom on average, and a compound carries its elements' errors in proportion.", "The states at the Fermi level are averaged over about 0.1 eV.", "A label such as In1 counts that element's sites, in the structure's order.", "The formation energy is relative to fcc Yb, fcc Pd (ferromagnetic in r²SCAN, unlike the real metal; the moments lower that metal by about 10 meV per Pd atom) and tetragonal In.", "Our list of phases has no other structure of this formula, so none was compared.", "r²SCAN binds trivalent Yb too weakly, by about 0.6 eV for each Yb atom beyond its usual error, and divalent YbCl₂ by 0.4, in our tests against measurement. It also puts Yb's filled 4f levels too high, which narrows the gap of a compound of divalent Yb or closes it."], "caution": "Some of these results are doubtful; see the notes after them.", "structure": {"cell": {"a": 4.457, "b": 16.628, "c": 7.51}, "sites": [["Yb", "4c", 0, 0.3729, 0.25], ["Pd", "4c", 0, 0.7265, 0.25], ["In", "4a", 0, 0, 0], ["In", "4c", 0, 0.5647, 0.25], ["In", "8f", 0, 0.1821, 0.0481]], "relaxed_in": "r²SCAN", "before_relaxation": {"source": "a calculated one from the Materials Project", "space_group": "Cmcm", "cell": {"a": 4.49, "b": 16.862, "c": 7.637}, "sites": [["Yb", "4c", 0, 0.3718, 0.25], ["Pd", "4c", 0, 0.7275, 0.25], ["In", "4a", 0, 0, 0], ["In", "4c", 0, 0.5653, 0.25], ["In", "8f", 0, 0.1821, 0.0486]]}}, "values": {"formation_energy_eV_per_atom": -0.535, "energy_above_hull_meV_per_atom": 16, "cohesive_energy_eV_per_atom": 3.16, "band_gap_eV": 0.0, "states_at_fermi_level_per_eV_per_atom": 0.46, "unenhanced_sommerfeld_coefficient_mJ_per_K2_per_mol_of_atoms": 1.08, "density_g_per_cm3": 8.82, "volume_Å3_per_atom": 23.19, "magnetic_order": "none", "formation_energy_with_spin_orbit_eV_per_atom": -0.536, "band_gap_with_spin_orbit_eV": 0.0, "states_at_fermi_level_with_spin_orbit_per_eV_per_atom": 0.81, "dimensions_of_bonding": 3, "is_polar": false, "nearest_neighbours_Å": {"Pd–In": 2.69, "In–In": 3.03, "Yb–In": 3.19}, "neighbours": {"Yb": "13 In at 3.19 to 3.90 Å and 2 Pd at 3.30 Å", "Pd": "7 In (1 at 2.69, 2 at 2.71 and 4 at 2.79 Å) and 2 Yb at 3.30 Å", "In1": "6 In (2 at 3.05 and 4 at 3.11 Å) and 4 Yb at 3.60 Å", "In2": "1 Pd at 2.69 Å, 8 In (4 at 3.11 and 4 at 3.33 Å) and 3 Yb (1 at 3.19 and 2 at 3.90 Å)", "In3": "3 Pd (1 at 2.71 and 2 at 2.79 Å), 6 In at 3.03 to 3.33 Å and 3 Yb (2 at 3.29 and 1 at 3.52 Å)"}, "lowest_mixture_of_other_formulas": [{"formula": "YbPdIn5", "space_group": "P4/mmm", "share_of_atoms": 0.778, "formation_energy_eV_per_atom": -0.502, "structure_is_from": "OQMD"}, {"formula": "YbPdIn2", "space_group": "Cmcm", "share_of_atoms": 0.222, "formation_energy_eV_per_atom": -0.726, "structure_is_from": "the Materials Project"}], "energy_above_that_mixture_meV_per_atom": 16}, "notes_on_the_results": {"notes": ["The relaxed crystal is itself among the listed phases, one from the Materials Project, and the Materials Project or the COD lists a sample in its space group.", "No lower state came from starting with parallel or opposed spins.", "Spin–orbit coupling's change in the states at the Fermi level is so large that it may come from a sharp peak in the density of states, and is then unreliable."]}, "run_times": {"relaxation_and_ground_state": ["r²SCAN single point, 6 runs (12 atoms): from 28 s (144 k-points, light settings) to 4.1 min (144 k-points, spin-polarised, light settings) on 4 vCPUs (AMD EPYC), summing to 11 min.", "r²SCAN single point, 5 runs: from 22 s (12 atoms, 360 k-points) to 87 s (24 atoms, 72 k-points, spin-polarised, light settings) on 16 vCPUs (AMD EPYC), summing to 5.5 min.", "r²SCAN relaxation (12 atoms, 160 k-points, 7 steps): 66 s on 16 vCPUs (AMD EPYC).", "r²SCAN single point with band energies (12 atoms, 162 k-points, bands at 152 k-points): 29 s on 16 vCPUs (AMD EPYC).", "r²SCAN single point with density of states (12 atoms, 80 k-points, 640-point k-mesh for the density of states): 21 s on 16 vCPUs (AMD EPYC).", "r²SCAN+SOC single point with density of states (12 atoms, 80 k-points, 640-point k-mesh for the density of states): 3.9 min on 16 vCPUs (AMD EPYC).", "Together these used 3.8 vCPU-hours."]}}